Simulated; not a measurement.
{"formula": "AlP", "space_group": "F-43m", "property": "point defect", "of": {"defect": "Be on Al's site"}, "method": {"name": "HSE06 supercell at one k-point, with the atoms relaxed from where r²SCAN left them after a search in PBEsol, and corrected for its size, with r²SCAN's changes of energy in a larger supercell of 128 atoms", "program": "VASP 6.6.1, with our DFT code for the band gap and the permittivities, and pydefect 0.10.1 for the correction", "known_error": "Only two deep acceptors' levels were checked, which were 0.06 and 0.13 eV deeper than measured; those tests had no larger supercell and no relaxation in the hybrid."}, "notes": ["Charges from +1 to −1 were calculated, in a supercell of 54 atoms whose images lie 11.6 Å apart. There, at one mean-value k-point, away from Γ, VASP relaxed eight defect structures with PBEsol, and then, with r²SCAN, the best at each charge that the defect held. A relaxation stops, often at its first step in the second functional, once it is predicted to gain under 4 meV more in the first or 8 meV in the second, and that gain is counted. One that runs out of steps may have up to 50 meV left. The size correction (after Kumagai and Oba) uses a static permittivity of 9.5.", "Only the nearest neighbours are listed, so longer bonds may be left out.", "A shallow level's depth isn't the hybrid's own, since the model takes its mass and permittivity from the study in r²SCAN.", "The remaining notes are on the crystal's structure and ground state.", "The gap in r²SCAN is typically 20 to 30% too narrow, by our tests."], "caution": "Some of these results are doubtful; see the notes after them.", "structure": {"cell": {"a": 5.479}, "sites": [["Al", "4a", 0, 0, 0], ["P", "4c", 0.25, 0.25, 0.25]], "relaxed_in": "r²SCAN", "starting_structure": "a measured one from the Crystallography Open Database"}, "values": {"host_band_gap_eV": 2.29, "stable_charges": [0, -1], "transition_levels": [{"charges": "0/-1", "above_valence_band_eV": 0.14, "below_conduction_band_eV": 2.15, "kind": "shallow acceptor"}]}, "ground_state": {"method": "r²SCAN", "program": "our DFT code", "energy_above_hull_meV_per_atom": 0, "magnetic_order": "none"}, "notes_on_the_results": {"notes": ["VASP then relaxed the perfect cell and three of the defect's structures in HSE06, on the same lattice. The perfect cell's atoms hardly moved. The valence-band top is the perfect cell's highest level, moved by r²SCAN's step from its k-point to the true top, and the gap of 2.3 eV is HSE06's by our DFT code.", "With r²SCAN, VASP also relaxed the states that are stable or nearly so in a larger supercell, of 128 atoms whose images lie 15.5 Å apart, and corrected them likewise. That changed their energies by +0.16 eV at +1 and −0.02 eV at −1. HSE06 wasn't run in that cell, and its energies at those charges are given the same changes.", "As the Fermi level rises through the gap, the defect's charge goes from 0 to −1. (0/−1) is shallow: no deeper state of its hole was found, and a hydrogen-like model with a calculated band mass of 0.94 free-electron masses binds it by roughly 0.14 eV. No positive state was found to be stable in the gap (though the crossing (+1/−1) lies only 0.02 eV inside the valence band).", "Counting from the valence-band top, the study from r²SCAN's energies, in the same gap, has (0/−1) shallow, about 0.14 eV from the valence-band top by a hydrogen-like model.", "At a charge of −1, it has 4 P at 2.24 Å, where Al had 4 P at 2.37 Å.", "At a charge of +1 it can rearrange, but the best such structure that was found misses being stable by 0.17 eV where it comes nearest: it has 3 P at 2.10 to 2.13 Å, where Al had 4 P at 2.37 Å, and lies 0.5 Å off the site, and one P atom has moved 1.1 Å towards the defect's site.", "In HSE06 some of the charge is in a band at a charge of 0, so that state is left out.", "The defect's own relaxation in HSE06 gained 0.01 eV at +1 and 0.00 eV at −1.", "These further numbers aren't settled. A state at a charge of 0 isn't counted, since some of the charge is in a band. If it is counted, then by HSE06's own states, at +1, 0 and −1, (0/−1) lies 0.33 eV above the valence-band top. The energy of so spread a hole depends on the cell. At its one k-point, the perfect crystal's highest filled level lies 0.07 eV below the valence-band top, and the hole gains up to 0.12 eV by exchange with itself."]}, "run_times": {"this_property": ["Our DFT code, r²SCAN single point (2 atoms, 6×6×6 k-mesh): 3 s on 4 vCPUs (Intel Xeon).", "Our DFT code, HSE06 single point with band energies (2 atoms, 6×6×6 k-mesh, bands at 2 k-points): 7 s on 16 vCPUs (Intel Xeon).", "Our DFT code, r²SCAN single point with band energies (2 atoms, 432 k-points, bands at 4 k-points): 3 s on 4 vCPUs (Intel Xeon).", "Our DFT code, r²SCAN DFPT Γ-point phonons, permittivity and Born charges with their ground state (2 atoms, 6×6×6 k-mesh, 6×6×6 k-mesh for the density and further k-points of its own for the field's response): 7 s on 4 vCPUs (Intel Xeon).", "pydefect, finite-size charge corrections, 12 runs: 2 to 3 s each on 4 vCPUs, summing to 25 s.", "Its runs, timed or not, include those on the perfect crystal, and the semilocal search for the defect's structures."]}}